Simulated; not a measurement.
{"formula": "Ca3Pt2Sb3", "space_group": "Cmcm", "property": "relaxed structure and formation energy", "method": {"name": "r²SCAN", "program": "our DFT code", "known_error": "On compounds other than oxides and halides in our tests, it missed measured formation enthalpies by 0.06 eV per atom and volumes by 1.6% on average. Its competing phases and elements may have used any of our builds. Put on one zero, their energies agreed within 0.13 meV per atom in nine of ten, but about one magnetic run in fifty ended in another state."}, "notes": ["A learned potential took the relaxation's first steps, and DFT finished it. No distortion of lower symmetry was looked for, except any that an order of spins or orbitals brings, so the crystal may be unstable against one.", "The values with spin–orbit coupling rest on a further run, with no atom moved. All the others leave it out. In our tests on six compounds, our DFT code and VASP differed by 0.01 eV per atom on average in the coupling's effect on the formation energy.", "The hull is built from a list of measured and predicted phases of these elements, in the same method. Most of those were relaxed by a learned potential and then loosely by DFT, which in a few left the potential's cell as it was.", "In our tests the cohesive energies of 22 transition metals missed by 0.4 eV per atom on average, and a compound carries its elements' errors in proportion.", "The states at the Fermi level are averaged over about 0.1 eV.", "A label such as Ca1 counts that element's sites, in the structure's order.", "The formation energy is relative to fcc Ca, fcc Pt and rhombohedral Sb.", "Our list of phases has no other structure of this formula, so none was compared."], "structure": {"cell": {"a": 4.615, "b": 11.014, "c": 15.298}, "sites": [["Ca", "4c", 0, 0.1343, 0.25], ["Ca", "8f", 0, 0.4126, 0.1111], ["Pt", "8f", 0, 0.3035, 0.6027], ["Sb", "4c", 0, 0.8362, 0.25], ["Sb", "8f", 0, 0.1269, 0.0338]], "relaxed_in": "r²SCAN", "before_relaxation": {"source": "a calculated one from the Alexandria database", "space_group": "Cmcm", "cell": {"a": 4.638, "b": 11.065, "c": 15.412}, "sites": [["Ca", "4c", 0, 0.1359, 0.25], ["Ca", "8f", 0, 0.4142, 0.1114], ["Pt", "8f", 0, 0.3021, 0.6037], ["Sb", "4c", 0, 0.8387, 0.25], ["Sb", "8f", 0, 0.1279, 0.0335]]}}, "values": {"formation_energy_eV_per_atom": -1.064, "energy_above_hull_meV_per_atom": 25, "cohesive_energy_eV_per_atom": 4.22, "band_gap_eV": 0.0, "states_at_fermi_level_per_eV_per_atom": 0.26, "unenhanced_sommerfeld_coefficient_mJ_per_K2_per_mol_of_atoms": 0.6, "density_g_per_cm3": 7.48, "volume_Å3_per_atom": 24.3, "magnetic_order": "none", "formation_energy_with_spin_orbit_eV_per_atom": -1.045, "band_gap_with_spin_orbit_eV": 0.0, "states_at_fermi_level_with_spin_orbit_per_eV_per_atom": 0.26, "dimensions_of_bonding": 3, "is_polar": false, "nearest_neighbours_Å": {"Pt–Sb": 2.65, "Ca–Pt": 3.13, "Ca–Sb": 3.2}, "neighbours": {"Ca1": "5 Sb (2 at 3.20, 1 at 3.28 and 2 at 3.31 Å), 4 Pt at 3.30 Å and 6 Ca (2 at 3.73 and 4 at 3.98 Å)", "Ca2": "4 Pt (1 at 3.13, 2 at 3.32 and 1 at 3.48 Å), 7 Sb at 3.23 to 3.51 Å and 4 Ca (1 at 3.73, 1 at 3.91 and 2 at 3.98 Å)", "Pt": "4 Sb (2 at 2.65, 1 at 2.73 and 1 at 2.85 Å) and 6 Ca at 3.13 to 3.48 Å", "Sb1": "2 Pt at 2.73 Å (111° apart) and 7 Ca (2 at 3.20, 4 at 3.25 and 1 at 3.28 Å)", "Sb2": "3 Pt (2 at 2.65 and 1 at 2.85 Å), 1 Sb at 2.98 Å and 6 Ca at 3.23 to 3.51 Å"}, "lowest_mixture_of_other_formulas": [{"formula": "CaPtSb", "space_group": "Pnma", "share_of_atoms": 0.75, "formation_energy_eV_per_atom": -1.086, "structure_is_from": "the Materials Project"}, {"formula": "CaSb", "space_group": "P-62m", "share_of_atoms": 0.25, "formation_energy_eV_per_atom": -1.098, "structure_is_by_analogy": true}], "energy_above_that_mixture_meV_per_atom": 25}, "notes_on_the_results": {"notes": ["The relaxed crystal is itself among the listed phases, one from Alexandria.", "No moments survive from a start with parallel spins.", "Its electrons could fill whole bands, but these overlap the next by at least 1.74 eV."]}, "run_times": {"relaxation_and_ground_state": ["The learned potential PET-MAD, first guess at the structure, which DFT may not use (16 atoms): 10 s on 4 vCPUs (AMD EPYC).", "Our DFT code, r²SCAN single point, 2 runs (16 atoms): 22 s (96 k-points, light settings) and 26 s (24 k-points, spin-polarised) on 4 vCPUs (AMD EPYC).", "Our DFT code, r²SCAN single point, 2 runs (16 atoms): 15 s (96 k-points, spin-polarised, light settings) and 19 s (288 k-points) on 16 vCPUs (AMD EPYC).", "Our DFT code, r²SCAN relaxation (16 atoms, 120 k-points, 7 steps): 21 s on 16 vCPUs (AMD EPYC).", "Our DFT code, r²SCAN single point with band energies (16 atoms, 120 k-points, bands at 150 k-points): 33 s on 16 vCPUs (AMD EPYC).", "Our DFT code, r²SCAN single point with density of states (16 atoms, 54 k-points, 432-point k-mesh for the density of states): 21 s on 16 vCPUs (AMD EPYC).", "Our DFT code, r²SCAN+SOC single point with density of states (16 atoms, 54 k-points, 432-point k-mesh for the density of states): 73 s on 16 vCPUs (AMD EPYC).", "Together these used 52 vCPU-minutes."]}}